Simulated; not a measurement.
{"formula": "AgInGa", "space_group": "F-43m", "property": "Bader charges", "method": {"name": "r²SCAN, with Bader's analysis of the density", "program": "our DFT code", "known_error": "In our tests on over 100 crystals, our DFT code's and VASP's mean charges of an element differed by 0.01 e in the median, and by about 0.3 e at most, in perchlorates, where our DFT code's match a calculation with all the electrons."}, "notes": ["A Bader charge is not an oxidation state: in a salt it's usually smaller, and in an alloy it also counts how the atoms share the space.", "Our own script averages the atoms' charges, and gives any maximum of the density on a bond between two like atoms of a non-metal or metalloid to those atoms.", "Electrons between the atoms, as in an electride, count as an atom's unless the density has a maximum there."], "values": {"mean_charges_e": {"Ag": -0.56, "In": 0.43, "Ga": 0.13}, "mean_basin_volumes_Å3": {"Ag": 21.8, "In": 23.0, "Ga": 20.8}}, "structure": {"cell": {"a": 6.402}, "sites": [["Ag", "4a", 0, 0, 0], ["In", "4c", 0.25, 0.25, 0.25], ["Ga", "4d", 0.75, 0.75, 0.75]], "relaxed_in": "r²SCAN", "starting_structure": "a calculated one from the Open Quantum Materials Database"}, "ground_state": {"method": "r²SCAN", "program": "our DFT code", "energy_above_hull_meV_per_atom": 68, "magnetic_order": "none"}, "run_times": {"this_property": ["Our DFT code, r²SCAN single point with Bader charges (3 atoms, 15×15×15 k-mesh): 11 s on 4 vCPUs (AMD EPYC)."]}}